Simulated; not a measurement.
{"formula": "CaMg2Ga6", "space_group": "Immm", "property": "electric field gradients and quadrupole couplings", "method": {"name": "r²SCAN", "program": "dft", "known_error": "In our tests on 74 crystals, 83 quadrupole couplings of various elements lay typically 10% from the measured ones, and within 25% four times in five, though small ones can be far off."}, "notes": ["The gradients are for atoms at rest. Vzz is the tensor's principal value of largest size. A coupling is the size of eQVzz/h, for the isotope's tabulated quadrupole moment Q (Stone, IAEA, INDC(NDS)-0833, 2021). A site's number counts its element's sites in the structure's order."], "caution": "Some of these results are doubtful; see the notes after them.", "values": {"sites": {"Ca": {"Vzz_1e21_V_per_m2": 2.06, "asymmetry": 0.66, "isotope": "43Ca", "quadrupole_coupling_size_MHz": 2.03, "highest_NQR_line_MHz": 0.415}, "Mg": {"Vzz_1e21_V_per_m2": -0.82, "asymmetry": 0.16, "isotope": "25Mg", "quadrupole_coupling_size_MHz": 3.97, "highest_NQR_line_MHz": 1.18}, "Ga1": {"Vzz_1e21_V_per_m2": 1.53, "asymmetry": 0.06, "Vzz_axis": "along a", "isotope": "69Ga", "quadrupole_coupling_size_MHz": 6.33, "highest_NQR_line_MHz": 3.17}, "Ga2": {"Vzz_1e21_V_per_m2": -3.09, "asymmetry": 0.81, "Vzz_axis": "towards a neighbouring Ga", "isotope": "69Ga", "quadrupole_coupling_size_MHz": 12.8, "highest_NQR_line_MHz": 7.05}}}, "structure": {"cell": {"a": 4.117, "b": 7.174, "c": 12.222}, "sites": [["Ca", "2a", 0, 0, 0], ["Mg", "4j", 0.5, 0, 0.3797], ["Ga", "4h", 0, 0.1756, 0.5], ["Ga", "8l", 0, 0.3111, 0.3096]], "relaxed_in": "r²SCAN", "starting_structure": "a calculated one from the Alexandria database"}, "ground_state": {"method": "r²SCAN", "program": "dft", "energy_above_hull_meV_per_atom": 28, "magnetic_order": "none"}, "notes_on_the_results": {"notes": ["By Löwdin's projections, Ga1's p orbital along the axis of Vzz holds 1.06 electrons, and the two across it 0.87 each on average; Ga2's p orbital along the axis of Vzz holds 0.86 electrons, and the two across it 0.77 each on average. These counts move charge from anions to cations, so they compare only between sites with like neighbours, and to about 0.03 electron. In our tests an imbalance of under 0.2 electron followed the gradient poorly.", "At Ca and Mg, a coarser mesh of k-points may change the gradient by up to a quarter, or by 0.04 × 10²¹ V/m² where it is small.", "Where the asymmetry is near 1, Vzz's sign and axis say little."]}, "run_times": {"this_property": ["r²SCAN single point with electric field gradients, 2 runs (9 atoms): 15 s (1,080 k-points) and 23 s (2,304 k-points) on 16 vCPUs.", "r²SCAN single point (9 atoms, 480 k-points): 29 s on 4 vCPUs (AMD EPYC).", "Together these used 12 vCPU-minutes."]}}